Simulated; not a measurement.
{"formula": "C6H12N6O8Pt", "space_group": "P2_1/c", "property": "relaxed structure and formation energy", "method": {"name": "r²SCAN+rVV10", "program": "dft", "known_error": "On molecular and organic crystals with hydrogen in our tests, none with a Hubbard U, it put 14 formation energies 0.1 eV per atom below their measured enthalpies, and made volumes 5% too small, on average. Its competing phases and elements may have used any of our builds. Put on one zero, their energies agreed within 0.13 meV per atom in nine of ten, but about one magnetic run in fifty ended in another state."}, "notes": ["The values with spin–orbit coupling rest on a further run, with no atom moved. All the others leave it out.", "The hull is built from a list of measured and predicted phases of these elements, in the same method. Most of those were relaxed by a learned potential and then loosely by DFT, which in a few left the potential's cell as it was.", "In our tests the cohesive energies of 22 transition metals missed by 0.4 eV per atom on average, and a compound carries its elements' errors in proportion.", "The formation energy leaves out zero-point energy, which matters with so much hydrogen, and in our tests those of compounds rich in N–H bonds lay 0.06 to 0.19 eV per atom below their measured enthalpies.", "The cohesive energy is relative to free atoms, and not to free molecules.", "An organic compound can lie far above the hull and still keep, since its bonds change only over high barriers.", "The groups are judged by their atoms' distances, and leave out bonds to metals.", "A label such as C1 counts that element's sites, in the structure's order.", "The formation energy is relative to fcc Pt, graphite, O₂ molecules, N₂ molecules and H₂ molecules.", "Our list of phases has no other structure of this formula, so none was compared.", "With spin–orbit coupling a gap in r²SCAN+rVV10 is usually too narrow, so it needn't be nearer the real one than the gap without."], "caution": "Some of these results are doubtful; see the notes after them.", "structure": {"cell": {"a": 3.376, "b": 14.517, "c": 12.215, "beta": 97.86}, "sites": [["Pt", "2a", 0, 0, 0], ["C", "4e", 0.009, 0.0828, 0.7942], ["C", "4e", 0.1337, 0.5182, 0.2809], ["C", "4e", 0.4199, 0.1926, 0.4922], ["O", "4e", 0.0115, 0.1381, 0.719], ["O", "4e", 0.1066, 0.602, 0.6114], ["O", "4e", 0.1117, 0.5704, 0.3651], ["O", "4e", 0.2394, 0.5437, 0.1933], ["N", "4e", 0.329, 0.105, 0.5113], ["N", "4e", 0.3903, 0.2441, 0.0694], ["N", "4e", 0.4692, 0.7157, 0.1046], ["H", "4e", 0.2191, 0.0896, 0.5825], ["H", "4e", 0.3068, 0.2351, 0.6418], ["H", "4e", 0.2668, 0.0624, 0.4459], ["H", "4e", 0.3548, 0.7205, 0.6134], ["H", "4e", 0.3857, 0.6638, 0.1526], ["H", "4e", 0.5297, 0.1826, 0.0679]], "relaxed_in": "r²SCAN+rVV10", "before_relaxation": {"source": "a measured one from the Crystallography Open Database", "space_group": "P2_1/c", "cell": {"a": 3.588, "b": 14.684, "c": 12.237, "beta": 94.69}, "sites": [["Pt", "2a", 0, 0, 0], ["C", "4e", 0.0176, 0.0823, 0.7962], ["C", "4e", 0.1621, 0.5163, 0.2827], ["C", "4e", 0.4352, 0.1937, 0.4911], ["O", "4e", 0.0174, 0.1367, 0.7205], ["O", "4e", 0.0992, 0.6008, 0.6096], ["O", "4e", 0.1511, 0.5677, 0.3672], ["O", "4e", 0.2738, 0.5401, 0.1954], ["N", "4e", 0.3351, 0.1083, 0.5066], ["N", "4e", 0.4057, 0.2452, 0.0686], ["N", "4e", 0.4398, 0.7171, 0.1035], ["H", "4e", 0.2502, 0.0925, 0.5675], ["H", "4e", 0.324, 0.2392, 0.63], ["H", "4e", 0.3549, 0.0686, 0.4557], ["H", "4e", 0.377, 0.7274, 0.6148], ["H", "4e", 0.4212, 0.6768, 0.1538], ["H", "4e", 0.468, 0.1895, 0.0578]]}}, "values": {"formation_energy_eV_per_atom": -0.666, "energy_above_hull_meV_per_atom": 94, "cohesive_energy_eV_per_atom": 4.67, "band_gap_eV": 1.78, "gap_is_direct": true, "least_direct_gap_eV": 1.78, "density_g_per_cm3": 2.75, "volume_Å3_per_atom": 8.98, "magnetic_order": "none", "formation_energy_with_spin_orbit_eV_per_atom": -0.665, "band_gap_with_spin_orbit_eV": 1.61, "least_direct_gap_with_spin_orbit_eV": 1.61, "covalent_groups_of_non_metals_per_formula_unit": {"C2O4": 2, "CH6N3": 2}, "dimensions_of_bonding": 0, "is_polar": false, "nearest_neighbours_Å": {"N–H": 1.01, "C–O": 1.22, "C–N": 1.33, "Pt–O": 2.01}, "neighbours": {"Pt": "4 O (2 at 2.01 and 2 at 2.02 Å) [PtO₄ square, angles 82 to 98°]", "C1 and C2": "2 O at 1.22 to 1.30 Å (124 to 125° apart) and 1 C at 1.54 Å", "C3": "3 N at 1.33 Å", "O1 and O4": "1 C at 1.22 to 1.23 Å", "O2 and O3": "1 C at 1.29 to 1.30 Å and 1 Pt at 2.01 to 2.02 Å (C–O–Pt 113°)", "N1, N2 and N3": "2 H at 1.01 to 1.02 Å (118 to 119° apart) and 1 C at 1.33 Å", "H1, H2 and H6": "1 N at 1.01 to 1.02 Å, facing 1 O at 2.02 to 2.12 Å (N–H···O 146 to 156°)", "H3": "1 N at 1.01 Å, facing 1 O at 2.26 Å (N–H···O 136°)", "H4 and H5": "1 N at 1.02 Å, facing 1 O at 1.90 to 1.91 Å (N–H···O 159 to 173°)"}, "shortest_distances_of_other_pairs_Å": {"Pt–Pt": 3.38}, "lowest_mixture_of_other_formulas": [{"formula": "NH4HCO3", "space_group": "Pccn", "share_of_atoms": 0.606, "formation_energy_eV_per_atom": -0.965, "structure_is_from": "the Materials Project"}, {"formula": "C3H3O3N3", "space_group": "C2/c", "share_of_atoms": 0.242, "formation_energy_eV_per_atom": -0.711, "structure_is_from": "the Materials Project"}, {"formula": "N2", "space_group": "P4_2/mnm", "share_of_atoms": 0.061, "formation_energy_eV_per_atom": -0.047, "structure_is_from": "the Materials Project"}, {"formula": "C", "share_of_atoms": 0.061}, {"formula": "Pt", "share_of_atoms": 0.03}], "energy_above_that_mixture_meV_per_atom": 94}, "measured": ["Measured at an unlisted temperature: a = 3.588 Å, b = 14.684 Å, c = 12.237 Å and β = 94.69° (Sakai et al., Acta Crystallographica E, 2003; COD 2202601). The relaxed volume is 7.7% smaller. In the measured cell, the relaxed fractional coordinates put every atom but H within 0.15 Å of its measured place, and every H within 0.35 Å. A measured place of H is often rough, above all where it was found with X-rays, which hardly see H and put it too near the atom that it is bonded to.", "Measured: volume 9.73 Å³/atom (296 K, diffraction)."], "notes_on_the_results": {"notes": ["DFT reaches this structure both by itself and after a learned potential has taken the relaxation's first steps. No distortion of lower symmetry was looked for, except any that an order of spins or orbitals brings, so the crystal may be unstable against one.", "Its volume ends 8% smaller than in the measured structure from which it began. The calculation leaves out thermal and zero-point expansion.", "The strongest bonds, judged by their lengths, form separate PtC₄O₈ and CH₆N₃ groups, and the shortest contact between those is O–H at 1.90 Å. Between atoms other than H it is O–N at 2.87 Å.", "The relaxed crystal is itself among the listed phases, one from the Materials Project, and the Materials Project or the COD lists a sample in its space group.", "No moments survive from a start with parallel spins.", "The band gap is direct, at the zone-boundary point k = (0.5, 0, 0). Here k is in the reciprocal axes of the conventional cell.", "Its band edges weren't searched for again with spin–orbit coupling, so its gap with that may be too wide.", "In our tests on crystals of molecules, so narrow a gap in r²SCAN+rVV10 was typically 25 to 40% narrower than HSE06's."]}, "run_times": {"relaxation_and_ground_state": ["The learned potential PET-MAD, first guess at the structure, which DFT may not use (66 atoms): 19 s on 4 vCPUs (Intel Xeon).", "r²SCAN+rVV10 single point, 3 runs (66 atoms): from 8 s to 16 s (both of those: 16 k-points, spin-polarised) on 16 vCPUs, summing to 36 s.", "r²SCAN+rVV10 relaxation, 5 runs (66 atoms): from 5 s (16 k-points, 2 steps) to 45 s (16 k-points, 13 steps) on 16 vCPUs, summing to 2.2 min.", "r²SCAN+rVV10 single point with band energies, 2 runs (66 atoms, 16 k-points): 10 s (bands at 41 k-points) and 37 s (bands at 12 k-points) on 16 vCPUs.", "r²SCAN+rVV10+SOC single point with band energies (66 atoms, 12 k-points, bands at 9 k-points): 50 s on 16 vCPUs (Intel Xeon).", "Together these used 72 vCPU-minutes."]}}